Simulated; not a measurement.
{"title": "On Rh(111) with an adatom, one Rh atom takes 2 HCOO", "sort": "ligands on a metal's adatom", "process": "A model of a step in thermal atomic layer etching. Materials and reagents are varied systematically, so this pair needn't be a known or workable etch.", "surface": "Rh(111) with an adatom. The reacting atom is the added Rh. It starts with 3 Rh as neighbours.", "notation": "Each energy is that of its equation's right side less the left, so it's negative where energy is released. What isn't in square brackets is a gas.", "series": [{"series": "On metals with an adatom, a metal atom takes 2 HCOO", "what_changes": "the surface", "here": "Rh(111) with an adatom"}, {"series": "On a face-centred cubic metal's (111) face with an adatom, a metal atom takes 2 HCOO", "what_changes": "the metal", "here": "Rh"}, {"series": "On Rh(111) with an adatom, one Rh atom takes 2 of an anionic ligand", "what_changes": "the ligand", "here": "HCOO"}, {"series": "On Rh(111) with an adatom, one Rh atom takes one HCOO after another", "what_changes": "their number", "here": 2}], "method": {"slab": "The slab was cut from the crystal at r²SCAN+rVV10's lattice, with 3 atomic layers, of which the lowest is held at the bulk's places. One further atom sits where the crystal would go on. For this record DFT relaxed all but the 25 held atoms of the slab's 76 (Rh₇₆), in a periodic cell of 13.39 by 13.39 Å at 60° (1.55 nm²) that is 25 Å high.", "dft": "Plane-wave PAW DFT in our DFT code, with a cutoff of 570 eV (around which the plane waves fade out), a 3×3 mesh of k-points centred on Γ, Gaussian smearing of 0.1 eV and a dipole correction. Each gas is one molecule in a box, at the same cutoff. Structures were converged on r²SCAN+rVV10's own forces, to 0.03 eV/Å unless a doubt says otherwise, by our optimiser, in which a learned potential only chooses the next point. Each energy is then a single point with a search for lower electronic states, magnetic ones included. The values in rev-vdW-DF2 and RPBE are such single points on r²SCAN+rVV10's structures, and not those methods' own minima or saddles. RPBE has no dispersion term, so can put a state that dispersion binds, as it does a large adsorbed molecule, far too high.", "search": "Each changed surface was searched with the potential PET-MAD-S 1.6, learned from r²SCAN without spin, with D3(BJ) added, in 144 relaxations from random starts, short hot dynamics and ligands placed anew. The lowest forms were then annealed and ranked again by a second learned potential, for further starts. Only forms in which every ligand is whole and bonded to the reacting atom, and no other metal atom has moved by over 1.6 Å, were counted. Each ligand also had to be no more than 0.3 Å further from the adatom than from the terrace. Molecules' shapes and spins were searched with the learned potential OrbMol-v2. DFT relaxed the lowest one or few of each, and its own lowest is given. A lower form may exist.", "crystal": "The bulk crystal is Rh in the space group Fm-3m, relaxed in r²SCAN+rVV10, with a 21×21×21 mesh of k-points."}, "known_errors": ["This sort of step hasn't been checked against measurements on surfaces.", "A search with twice the effort and another seed led DFT to a form of one of the changed surfaces over 0.1 eV lower in 11 of 46 repeated cases (by up to 1.33 eV). Those repeats were made without any deeper search. On halides, slabs with 1.5 to 2.1 times the atoms changed 12 cases' energies by 0.076 eV on average (2.1% of their mean size), and by at most 0.22. VASP, on the same structures and where it found the same total moments, changed 26 cases' energies by 0.035 eV on average (1.3% of their mean size), and by at most 0.18. A finer k-mesh changed 24 cases' energies by 0.007 eV on average (0.2% of their mean size), and by at most 0.08.", "Molecules and crystals passed our check of the changes between like cases, against measured or tabulated enthalpies, which include the vibrations that these energies lack. r²SCAN+rVV10's mean errors, with their shares of the enthalpies' mean size, were 0.17 eV (5%) for 19 sublimations of halides, 0.10 eV (9%) for 13 gaseous dimers and adducts, 0.31 eV (33%) for 9 gas reactions that each exchange two to four F for Cl (half of it from InF₃ alone) and 0.33 eV (35%) for 4 reactions that form gaseous acetylacetonates. In the first two groups its values mostly lie above the enthalpies. On r²SCAN+rVV10's structures the four shares were 4, 8, 50 and 52% in HSE06-D3(BJ); 11, 10, 39 and 46% in rev-vdW-DF2; 43, 42, 41 and 53% in RPBE; 4, 5, 35 and 24% in ωB97M-V.", "Energies are electronic ones, extrapolated to no smearing, with no zero-point, thermal or entropy terms and no spin–orbit coupling. They hold for this slab and coverage, and the slab's size wasn't varied for this case.", "These are differences between minima. No barrier was calculated, nor any decomposition of the ligands, and each gas is the one written molecule, though some would condense or form larger ones."], "doubts": ["Some of these results are doubtful; see the notes after them."], "values": [{"quantity": "energy to take up the last ligand from its acid", "definition": "[the surface with 1 HCOO on its Rh atom] + HCOOH → [the surface with 2 HCOO on its Rh atom] + 0.5 H₂", "eV": {"r²SCAN+rVV10": -1.04, "rev-vdW-DF2": -0.83, "RPBE": -0.14}, "agreement": "The 2 methods with dispersion agree on the sign, and span 0.21 eV, or 20% of r²SCAN+rVV10's value. RPBE, without dispersion, has the same sign as r²SCAN+rVV10."}, {"quantity": "energy for the atom to leave with its ligands", "definition": "[the surface with 2 HCOO on its Rh atom] → [the surface without its Rh atom] + Rh(HCOO)₂", "eV": {"r²SCAN+rVV10": 3.85, "rev-vdW-DF2": 3.65, "RPBE": 2.17}, "agreement": "The 2 methods with dispersion agree on the sign, and span 0.20 eV, or 5% of r²SCAN+rVV10's value. RPBE, without dispersion, has the same sign as r²SCAN+rVV10."}, {"quantity": "energy of the whole removal from this site", "definition": "[the starting surface] + 2 HCOOH → [the surface without its Rh atom] + Rh(HCOO)₂ + H₂", "eV": {"r²SCAN+rVV10": 1.4, "rev-vdW-DF2": 1.58, "RPBE": 1.48}, "agreement": "The 2 methods with dispersion agree on the sign, and span 0.18 eV, or 13% of r²SCAN+rVV10's value. RPBE, without dispersion, has the same sign as r²SCAN+rVV10."}, {"quantity": "energy of the whole removal from the bulk crystal", "definition": "[one Rh atom's share of the bulk crystal] + 2 HCOOH → Rh(HCOO)₂ + H₂", "eV": {"r²SCAN+rVV10": 2.99, "rev-vdW-DF2": 3.2, "RPBE": 2.78}, "agreement": "The 2 methods with dispersion agree on the sign, and span 0.21 eV, or 7% of r²SCAN+rVV10's value. RPBE, without dispersion, has the same sign as r²SCAN+rVV10."}], "notes": ["In rev-vdW-DF2 the atoms' moments differ much from r²SCAN+rVV10's in the starting surface, the surface with 1 HCOO on its Rh atom and the surface with 2 HCOO on its Rh atom.", "In RPBE the atoms' moments differ much from r²SCAN+rVV10's in the starting surface, the surface with 1 HCOO on its Rh atom and the surface with 2 HCOO on its Rh atom."], "states": {"about": "All of these are r²SCAN+rVV10's, unless a key names another method. An atom's number is its place in the cell, and a bonded neighbour is any atom within about 1.3 times the sum of the covalent radii. Atoms' moments are Hirshfeld's. Where a molecule has no bound empty level, its LUMO is a state of its box. A d band's centre is taken from 10 eV below the Fermi level to 5 eV above. The dipole is the whole cell's, and is positive where its positive end is on top. Numbers differ from state to state. Positions are those of the reacting atom, its ligands and their bonded neighbours, or of the atoms around a vacancy, with the vacuum along +z.", "each": [{"state": "the starting surface", "formula": "Rh₇₆", "bonded_neighbours_Å": {"Rh76": "Rh63 2.48, Rh64 2.48, Rh68 2.48"}, "bonds_that_tie_it_to_the_surface_Å": {"Rh76": [2.48, 2.48, 2.48]}, "bader_charges_e": {"Rh76": 0.04}, "moments_muB": {"cell": 1.03, "Rh76": 1.15}, "work_function_eV": 4.85, "d_band_centres_from_the_fermi_level_eV": {"Rh76": -1.54}, "cell's_moment_by_method_muB": {"r²SCAN+rVV10": 1.0, "rev-vdW-DF2": 0.0, "RPBE": 0.5}, "dipole_e_Å": 0.24, "positions_Å": "Rh63 8.00 4.62 10.31; Rh64 10.75 4.62 10.31; Rh68 9.38 7.00 10.31; Rh76 9.37 5.41 12.22"}, {"state": "the surface with 1 HCOO on its Rh atom", "formula": "Rh₇₆CHO₂", "other_starts_relaxed_by_dft_lie_higher_by_eV": [0.2, 0.21, 0.49, 0.49], "bonded_neighbours_Å": {"Rh76": "O79 2.03, Rh59 2.42, Rh63 2.42, Rh64 2.49"}, "bonds_that_tie_it_to_the_surface_Å": {"Rh76": [2.42, 2.42, 2.49]}, "ligands'_bonds_to_metal_atoms_Å": ["HCOO: O77–Rh58 2.11, O79–Rh76 2.03"], "rise_from_its_starting_place_Å": -0.12, "bader_charges_e": {"Rh76": 0.28, "O77": -1.2, "O79": -1.18, "sum over the ligands": -0.59}, "moments_muB": {"cell": 3.91, "Rh76": 0.64, "O77": 0.0, "O79": 0.02}, "work_function_eV": 4.93, "d_band_centres_from_the_fermi_level_eV": {"Rh76": -1.72}, "dipole_e_Å": 0.19}, {"state": "the surface with 2 HCOO on its Rh atom", "formula": "Rh₇₆C₂H₂O₄", "other_starts_relaxed_by_dft_lie_higher_by_eV": [0.09, 0.26], "bonded_neighbours_Å": {"Rh76": "O83 2.07, O77 2.07, Rh63 2.40, Rh59 2.47, Rh64 2.47"}, "bonds_that_tie_it_to_the_surface_Å": {"Rh76": [2.4, 2.47, 2.47]}, "ligands'_bonds_to_metal_atoms_Å": ["HCOO: O77–Rh76 2.07, O79–Rh68 2.09", "HCOO: O81–Rh58 2.09, O83–Rh76 2.07"], "rise_from_its_starting_place_Å": -0.12, "bader_charges_e": {"Rh76": 0.5, "O77": -1.17, "O79": -1.19, "O81": -1.19, "O83": -1.17, "sum over the ligands": -1.15}, "moments_muB": {"cell": 3.59, "Rh76": 0.34, "O77": 0.0, "O79": 0.0, "O81": 0.0, "O83": 0.0}, "work_function_eV": 4.97, "d_band_centres_from_the_fermi_level_eV": {"Rh76": -1.73}, "cell's_moment_by_method_muB": {"r²SCAN+rVV10": 3.6, "rev-vdW-DF2": 0.0, "RPBE": 0.0}, "dipole_e_Å": 0.16, "positions_Å": "Rh58 6.70 2.32 10.37; Rh59 9.38 2.21 10.31; Rh63 7.96 4.68 10.27; Rh64 10.81 4.69 10.31; Rh68 9.38 6.96 10.36; Rh76 9.30 3.91 12.10; O77 9.55 5.36 13.56; C78 9.57 6.60 13.44; O79 9.47 7.33 12.42; H80 9.69 7.16 14.38; O81 6.43 2.05 12.42; C82 7.10 2.33 13.44; O83 8.17 2.97 13.56; H84 6.68 1.94 14.38"}, {"state": "HCOOH", "formula": "CH₂O₂", "bonded_neighbours_Å": {"H1": "O2 0.97"}, "bader_charges_e": {"H1": 0.59, "O4": -1.21}}, {"state": "H₂", "formula": "H₂", "bonded_neighbours_Å": {"H1": "H2 0.74"}, "bader_charges_e": {"H1": 0.0, "H2": 0.0}}, {"state": "the surface without its Rh atom", "formula": "Rh₇₅", "work_function_eV": 5.12, "dipole_e_Å": 0.0}, {"state": "Rh(HCOO)₂", "formula": "RhC₂H₂O₄", "other_starts_relaxed_by_dft_lie_higher_by_eV": [0.81], "bonded_neighbours_Å": {"Rh1": "O4 2.07, O8 2.07, O6 2.07, O2 2.07, C3 2.42, C7 2.42"}, "bader_charges_e": {"Rh1": 1.06, "O2": -1.14, "O4": -1.14, "O6": -1.14, "O8": -1.14}, "moments_muB": {"molecule": 1.0, "Rh1": 0.99}, "homo_lumo_gap_eV": {"r²SCAN+rVV10": 1.28}, "positions_Å": "Rh1 8.00 8.50 8.00; O2 9.51 8.10 6.64; C3 9.29 6.86 6.77; O4 8.37 6.51 7.57; H5 9.87 6.12 6.22; O6 7.64 10.50 8.43; C7 6.72 10.14 9.22; O8 6.49 8.90 9.36; H9 6.14 10.88 9.78"}]}, "notes_on_the_results": {"doubts": ["r²SCAN makes this metal's bare face weakly magnetic, where RPBE doesn't, so its energies can include a change of that magnetism.", "The program warned of the electronic state or energy of the surface with 1 HCOO on its Rh atom (unconfirmed state).", "The program warned of the electronic state or energy of the surface with 2 HCOO on its Rh atom (changed order, unconfirmed state)."]}, "run_times": ["r²SCAN+rVV10 relaxation in our DFT code, with the learned potential PET-MAD choosing the steps, 9 runs (76 to 84 atoms): 4,541 to 10,356 s each on 32 vCPUs (AMD EPYC, Intel Xeon).", "r²SCAN+rVV10 single point in our DFT code, with a search for lower electronic states, 9 runs (76 to 84 atoms): 2,318 to 6,835 s each on 32 vCPUs (AMD EPYC, Intel Xeon).", "rev-vdW-DF2 single point in our DFT code, with a search for lower electronic states, 3 runs (76 to 84 atoms): 405 to 928 s each on 32 vCPUs (AMD EPYC, Intel Xeon).", "RPBE single point in our DFT code, with a search for lower electronic states, 3 runs (76 to 84 atoms): 247 to 623 s each on 32 vCPUs (AMD EPYC, Intel Xeon).", "search for low forms with the learned potential PET-MAD and D3(BJ), 3 runs (75 to 84 atoms): 748 to 1,518 s each on 16 vCPUs (AMD EPYC, Intel Xeon).", "anneals by molecular dynamics, and relaxations with a learned potential, and not DFT, 3 runs (75 to 84 atoms): 35 to 136 s each on one shared H100.", "search for a molecule's low forms with the learned potential OrbMol-v2, 3 runs (2 to 9 atoms): 11 to 56 s each on 8 vCPUs (AMD EPYC).", "r²SCAN+rVV10 relaxation of a molecule in our DFT code, with the learned potential OrbMol-v2 choosing the steps, 4 runs (2 to 9 atoms): 10 to 377 s each on 16 vCPUs (AMD EPYC).", "r²SCAN+rVV10 single point of a molecule in our DFT code, with a search for lower electronic states, 2 runs (2 to 5 atoms): 37 to 40 s each on 8 vCPUs (AMD EPYC).", "rev-vdW-DF2 single point of a molecule in our DFT code, with a search for lower electronic states, 2 runs (2 to 5 atoms): 16 to 21 s each on 8 vCPUs (AMD EPYC).", "RPBE single point of a molecule in our DFT code, with a search for lower electronic states, 2 runs (2 to 5 atoms): 8 to 13 s each on 8 vCPUs (AMD EPYC).", "r²SCAN+rVV10 relaxation in our DFT code, with the learned potential PET-MAD choosing the steps (75 atoms): 273 s on 16 vCPUs (AMD EPYC).", "r²SCAN+rVV10 single point in our DFT code, with a search for lower electronic states (75 atoms): 2,600 s on 16 vCPUs (AMD EPYC).", "rev-vdW-DF2 single point in our DFT code, with a search for lower electronic states (75 atoms): 638 s on 16 vCPUs (AMD EPYC).", "RPBE single point in our DFT code, with a search for lower electronic states (75 atoms): 964 s on 16 vCPUs (Intel Xeon).", "r²SCAN+rVV10 single point of a molecule in our DFT code, with a search for lower electronic states, 2 runs (9 atoms): 143 to 225 s each on 16 vCPUs (AMD EPYC).", "rev-vdW-DF2 single point of a molecule in our DFT code, with a search for lower electronic states (9 atoms): 85 s on 16 vCPUs (AMD EPYC).", "RPBE single point of a molecule in our DFT code, with a search for lower electronic states (9 atoms): 50 s on 16 vCPUs (AMD EPYC).", "r²SCAN+rVV10 single point of the bulk crystal in our DFT code, with a search for lower electronic states (1 atoms): 11 s on 16 vCPUs (Intel Xeon).", "rev-vdW-DF2 single point of the bulk crystal in our DFT code, with a search for lower electronic states (1 atoms): 6 s on 16 vCPUs (AMD EPYC).", "RPBE single point of the bulk crystal in our DFT code, with a search for lower electronic states (1 atoms): 6 s on 16 vCPUs (AMD EPYC)."]}